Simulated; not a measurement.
{"formula": "BaSrNi2P2", "space_group": "P-3m1", "property": "magnetic ordering temperature, exchange couplings and magnons", "method": {"name": "r²SCAN linear response, with a classical Monte Carlo", "program": "The DFT code and UppASD 6.0.2"}, "notes": ["The spins are turned slightly, with all the electrons free to relax, and the energy is mapped on E = −Σ J e·e over pairs of unit vectors, so a positive J favours parallel spins.", "The Curie–Weiss temperature is much rougher than an ordering temperature, and can have the wrong sign where couplings compete.", "A coupling's neighbours are the number of such pairs that an atom of its first site has, on average."], "caution": "Some of these results are doubtful; see the notes after them.", "values": {"curie_temperature_K": 11, "mean_field_temperature_K": 13, "curie_weiss_temperature_K": 13, "model_keeps_the_order": true, "magnon_bandwidth_meV": 66, "spin_wave_stiffness_meV_Å2": 278, "exchange_stiffness_pJ_per_m": 0.21, "mean_spins_with_what_they_induce_μB": {"Ni": 0.12}, "chief_couplings": [{"pair": "Ni–Ni", "distance_Å": 3.94, "neighbours": 6, "J_meV": 0.19}, {"pair": "Ni–Ni", "distance_Å": 5.05, "neighbours": 3, "J_meV": 0.01}, {"pair": "Ni–Ni", "distance_Å": 6.82, "neighbours": 6, "J_meV": 0.12}, {"pair": "Ni–Ni", "distance_Å": 7.72, "neighbours": 6, "J_meV": 0.02}, {"pair": "Ni–Ni", "distance_Å": 7.87, "neighbours": 6, "J_meV": 0.13}, {"pair": "Ni–Ni", "distance_Å": 10.42, "neighbours": 12, "J_meV": 0.02}]}, "structure": {"cell": {"a": 3.937, "c": 9.345}, "sites": [["Ba", "1a", 0, 0, 0], ["Sr", "1b", 0, 0, 0.5], ["Ni", "2d", "1/3", "2/3", 0.2588], ["P", "2d", "1/3", "2/3", 0.7382]], "relaxed_in": "r²SCAN", "starting_structure": "a calculated one from the Alexandria database"}, "ground_state": {"method": "r²SCAN", "program": "dft", "energy_above_hull_meV_per_atom": 109, "magnetic_order": "ferromagnetic", "kind_of_order_is_decided_in_this_method": false}, "notes_on_the_results": {"notes": ["No d or f shell in it has a moment of over 0.25 μB, so the model takes the atoms with the largest moments for its spins. Such moments needn't act as rigid spins, so its temperatures may be far off.", "In this calculation it is a metal.", "All of one atom's couplings add up to: Ni +3.30 meV. The model fades them out between 12 and 24 Å, and each sum is of the faded ones, though the chief couplings are given whole.", "In the model this order is stable against every small turn, so no spiral, canting or other order lies lower.", "Moments this small change their size as they turn, which the model leaves out, so the temperatures may be wrong by a factor of two or more.", "The magnons are from linear spin-wave theory without anisotropy. Their stiffness is the geometric mean of three principal values that run from 75 to 530 meV Å². The higher magnons would be broadened by the electrons' spin flips. The model holds these small moments at a fixed size, so its magnons may be far off.", "The response is on a k-mesh of 882 points, with a smearing of 0.1 eV.", "A metal's distant couplings converge slowly. In our test on 142 metals of up to 16 atoms, by the force theorem, a k-mesh 1.5 times as fine, with the couplings faded out by 36 Å, changed the mean-field temperature by a median 1%. It changed those stiffnesses and magnon speeds that we would give as values by a median 3%, and one in ten by over 14%, and it reversed the order's stability against small turns in 9 of the metals.", "The remaining notes are on the crystal's structure and ground state.", "The magnetic order is undecided, since the lowest states are too close to rank with confidence. DFT often gives a metal weak moments that the real one lacks, so this one's may not be real."]}, "run_times": {"this_property": ["r²SCAN single point (6 atoms, 144 k-points, spin-polarised, light settings): 8 s on 4 vCPUs (Intel Xeon).", "r²SCAN single point with exchange couplings (6 atoms, 882 k-points, spin-polarised): 6.8 min on 8 vCPUs (Intel Xeon).", "UppASD, classical Heisenberg Monte Carlo temperature scan with the model's ground state and spin waves (2 spins and 940 couplings per cell, supercells of some thousands of spins): 6.3 min on 2 vCPUs (Intel Xeon).", "Together these used 68 vCPU-minutes."]}}